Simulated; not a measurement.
{"series": "Permittivity and gap: perovskite CaTiO₃ with 1 La for Ca and 1 M for Ti in 8 formula units, with its cations in a quasi-random order, stress-free", "what_changes": "M", "about": "These values are gathered from the members' own records, and the series may have further members that aren't given here. A pair of members is compared in the methods that have both. The methods disagree on it if two put it in opposite orders, each by more than any stated margin, and it's otherwise too close to tell if one is within that margin. Signs are counted likewise. A percentage is null where the mean size is within the margin. Agreement between methods doesn't show that they're right.", "quantities": [{"quantity": "1000 over the mean static permittivity", "methods_and_checks": ["DFT in VASP at 0 K, in small ordered cells, from structures that the learned potential PET-MAD proposed. Each functional has its own relaxations. A ferroelectric cell's permittivity is that of one frozen domain. So a dopant or strain that makes it more polar can lower it here, and yet raise it at room temperature, by bringing the Curie point nearer. No such permittivity has a check against measurements. Of the checks against measurements that bear on such cells, r²SCAN+rVV10 passed 2 and missed 3, as the members' records say. It missed the check of changes with doping and alloying. A doped cell is one arrangement in one shape of cell, either of which can decide the sign of a change. Undoped CaTiO₃'s permittivity in r²SCAN+rVV10 is about 290 to 590 along its axes, against a measured 170 at room temperature (quoted by Železný and others)."], "agreement": {"margin": 0.3, "all methods": {"on_each_pair's_order": {"agree": 1, "disagree": 1, "too_close_to_tell": 1}}}}, {"quantity": "the permittivity between fields of ±1 MV/cm along the most polarisable axis", "methods_and_checks": ["DFT in VASP at 0 K, in small ordered cells, from structures that the learned potential PET-MAD proposed. Each functional has its own relaxations. Of the checks against measurements that bear on such cells, r²SCAN+rVV10 passed none and missed 1, as the members' records say. A doped cell is one arrangement in one shape of cell, either of which can decide the sign of a change."], "agreement": {"margin": 3.6, "all methods": {"on_each_pair's_order": {"agree": 3, "disagree": 0}}}}, {"quantity": "the gap, in eV", "methods_and_checks": ["DFT in VASP at 0 K, in small ordered cells, from structures that the learned potential PET-MAD proposed. Each functional has its own relaxations, but for the hybrids and any G₀W₀, which are on the r²SCAN+rVV10 structures. Of the checks against measurements that bear on such cells, HSE06 passed 1 and missed none, as the members' records say. A doped cell is one arrangement in one shape of cell, either of which can decide the sign of a change."], "agreement": {"margin": 0.02, "all methods": {"on_each_pair's_order": {"agree": 2, "disagree": 1}}}}]}